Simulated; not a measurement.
{"formula": "LiCdAs", "space_group": "F-43m", "property": "Raman spectrum", "method": {"name": "harmonic modes at Γ, from force constants, Born charges and Raman tensors by perturbation theory in r²SCAN, with Placzek's formula for a powder's areas at 532 nm and 300 K, off resonance", "program": "The DFT code, with our own scripts for the modes, their symmetries and their areas", "known_error": "In our tests on 40 insulators, half of 110 measured Raman lines were met within 1.4%, and nine in ten within 7%."}, "notes": ["Strongest means of largest area. Widths aren't calculated, and a narrow line may stand taller.", "Only a few kinds of bond are examined in naming a mode's motion, so it may also stretch others.", "Stability away from Γ wasn't calculated."], "caution": "Some of these results are doubtful; see the notes after them.", "structure": {"cell": {"a": 6.278}, "sites": [["Li", "4a", 0, 0, 0], ["Cd", "4b", 0.5, 0.5, 0.5], ["As", "4c", 0.25, 0.25, 0.25]], "relaxed_in": "r²SCAN", "starting_structure": "a calculated one from the Materials Project"}, "values": {"lines_allowed_by_symmetry": 2, "strongest_line_cm-1": null, "strongest_line_percent_of_area": null, "strongest_line_efficiency_1e-9_per_cm_per_sr": null, "total_efficiency_1e-9_per_cm_per_sr": null, "lines": [{"frequency_cm-1": 153, "symmetry": "T2", "area_percent_of_strongest": null, "kinetic_energy_and_motion": "As 59%, Cd 41%; stretches Cd–As"}, {"frequency_cm-1": 264, "symmetry": "T2", "area_percent_of_strongest": null, "kinetic_energy_and_motion": "Li 96%; stretches Li–As"}], "optical_modes_by_where_symmetry_allows_them": {"Raman and infrared": "2T2"}, "mean_electronic_permittivity": 11.6}, "ground_state": {"method": "r²SCAN", "program": "dft", "energy_above_hull_meV_per_atom": 0, "magnetic_order": "none"}, "notes_on_the_results": {"notes": ["In r²SCAN the least direct gap is only 0.44 eV, under our limit of 0.7 eV, below which a response of third order depends strongly on the gap, and may not be converged. So the lines' areas are unsettled, and nothing that rests on them counts as a value.", "By the unsettled areas, the line of largest area, at 264 cm⁻¹ and of symmetry T2, has an efficiency of 22992 × 10⁻⁹ per cm and steradian, and 89% of the area of all the transverse lines. Together, they have 25865 × 10⁻⁹ per cm and steradian.", "With a least direct gap of only 0.44 eV in r²SCAN, the Raman strengths are rough, and in our test a gap of 1.2 eV gave ZnO the wrong strongest line. They grow fast as a gap narrows, so any error in the gap shows in them, and a laser of 2.33 eV that is near the real gap, or above it, gives other strengths, by resonance.", "Polar modes are given at their transverse frequencies, with only the Raman area that is scattered within about 15 cm⁻¹ of those. Their longitudinal and oblique waves scatter at other frequencies, up to 294 cm⁻¹, and are left out of the lines, the total and the shares.", "The remaining notes are on the crystal's structure and ground state.", "Learned potentials relaxed some other structures of this formula and put them higher, and DFT didn't calculate them, so one may still be lower.", "In r²SCAN, a gap as narrow as this crystal's is often half the real one, or less."]}, "run_times": {"this_property": ["r²SCAN DFPT Γ-point phonons, permittivity and Born charges with their ground state (3 atoms, 9×9×9 k-mesh, further k-points of its own for the field's response): 29 s on 4 vCPUs (AMD EPYC).", "r²SCAN DFPT Raman tensors and χ⁽²⁾ with their ground state (3 atoms, 5×5×5 k-mesh, 10×10×10 k-mesh for the density and further k-points of its own for the field's response): 56 s on 16 vCPUs (AMD EPYC).", "Together these used 17 vCPU-minutes."]}}